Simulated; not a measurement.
{"formula": "C14H28CoN2O12", "space_group": "P-1", "property": "surface energy and band edges", "of": {"face": "(1 0 1)", "terminations": ["H2N (out of H5NO2), with 2 C (out of C2O) at 0.27 Å, 2 C (out of C2H) at 0.83 Å, 2 H (out of 3 H) at 1.00 Å and C at 1.12 Å beneath it as cut", "H (out of 3 H), with H (out of C2H) at 0.11 Å, O (out of C2O) at 0.71 Å, H3O2 (out of H5NO2) at 0.89 Å and HO at 1.09 Å beneath it as cut"]}, "method": {"name": "r²SCAN+U+rVV10 (U = 2.3 eV on Co) on a slab, with HSE06 for the band edges that are marked so", "program": "dft", "known_error": "Magnets with a gap are untested, and on ten faces of other crystals ionisation energies were on average 0.8 eV too low in r²SCAN and 0.4 eV off in HSE06, and up to 1.7 and 1.1 too low. No slab in those tests had a U."}, "notes": ["The slab was started in the crystal's magnetic order, and no other was tried at the face.", "Layers, chains or molecules can stay where the learned potential left them, with forces under the limit, so the outer atoms' moves are unsure.", "The moments are sizes, for each element's outermost atoms, however deep those lie. Each is within a sphere whose radius is about 0.4 of its atom's shortest bond, so a change in that bond at the face changes the value by that alone.", "The cut isn't flat, but goes round some atoms.", "The cut breaks 1.1 N–Co (2.11 Å) bonds per nm², besides 4.5 H···O (1.71 to 1.81 Å) hydrogen bonds, for the two new faces together.", "The slab's two sides differ, so its energy and stress are their means, and any pair of numbers is in the order of the terminations.", "In the slab's middle, the orbitals that have a U started from the crystal's own filling. Near its faces they went on from a thinner slab's, which had started from that too. The free atoms were slightly shaken. The outer ions' other fillings weren't searched, and one may lie lower.", "The slab is bare and stoichiometric. A learned potential (PET-OMat) chose its cut and starting positions, from which r²SCAN+U+rVV10 relaxed it, with its middle held. A reconstruction may have been missed.", "The remaining notes are on the crystal's structure and ground state.", "In our tests on oxides, the gap in r²SCAN with a U missed measured ones by 0.5 eV on average, and was about as often too wide as too narrow.", "r²SCAN+U+rVV10 can choose the wrong magnetic order, or give one to a crystal that really has none."], "caution": "Some of these results are doubtful; see the notes after them.", "values": {"mean_surface_energy_J_per_m2": 0.29, "ionisation_energy_eV": [5.83, 6.22], "electron_affinity_eV": [3.5, 3.89], "ionisation_energy_hse06_eV": [6.37, 6.77], "electron_affinity_hse06_eV": [3.15, 3.55], "mean_tensile_surface_stress_averaged_over_directions_N_per_m": 0.2, "outer_atoms_move_out_from_slab_middle_A": [{"N": 0.02, "H": {"least": -0.45, "greatest": 0.4}}, {"H": -1.11}], "moment_within_spheres_of_topmost_atoms_μB": [{"Co": 2.62}, {"Co": 2.57}], "their_moment_within_spheres_in_the_crystal_μB": [{"Co": 2.62}, {"Co": 2.62}]}, "structure": {"cell": {"a": 6.863, "b": 7.685, "c": 9.737, "alpha": 79.44, "beta": 87.6, "gamma": 71.03}, "sites": [["N", "2i", 0.0417, 0.8069, 0.1898], ["H", "2i", 0.0631, -0.0206, 0.6969], ["H", "2i", 0.094, 0.1806, 0.4775], ["H", "2i", 0.114, 0.3525, 0.3026], ["H", "2i", 0.1375, 0.5759, 0.0937], ["H", "2i", 0.2422, 0.1934, 0.0178], ["H", "2i", 0.2464, 0.0865, 0.1718], ["H", "2i", 0.303, 0.7646, 0.868], ["H", "2i", 0.3974, 0.8112, 0.9999], ["H", "2i", 0.3595, 0.4049, 0.5873], ["H", "2i", 0.3726, 0.3854, 0.8407], ["H", "2i", 0.4158, 0.902, 0.4046], ["H", "2i", 0.3906, 0.6228, 0.3652], ["H", "2i", 0.4373, 0.176, 0.8134], ["H", "2i", 0.5082, 0.0548, 0.334], ["Co", "1a", 0, 0, 0], ["C", "2i", 0.0097, 0.5637, 0.4353], ["C", "2i", 0.0209, 0.1292, 0.6916], ["C", "2i", 0.0385, 0.2441, 0.5682], ["C", "2i", 0.0755, 0.4982, 0.3107], ["C", "2i", 0.0892, 0.6231, 0.1919], ["C", "2i", 0.3991, 0.6425, 0.6492], ["C", "2i", 0.4745, 0.4765, 0.5756], ["O", "2i", 0.1539, 0.1554, 0.0919], ["O", "2i", 0.2832, 0.8582, 0.9307], ["O", "2i", 0.3423, 0.6085, 0.7739], ["O", "2i", 0.3978, 0.8016, 0.5868], ["O", "2i", 0.3986, 0.2528, 0.8865], ["O", "2i", 0.4331, 0.9729, 0.3128]], "relaxed_in": "r²SCAN+U+rVV10 (U = 2.3 eV on Co)", "starting_structure": "a measured one from the Crystallography Open Database", "slab": {"atoms": 171, "thickness_A": 16.0, "surface_cell": {"a": 7.68, "b": 11.68, "gamma": 92.2}}}, "ground_state": {"method": "r²SCAN+U+rVV10", "program": "dft", "energy_above_hull_meV_per_atom": 94, "magnetic_order": "ferromagnetic", "kind_of_order_is_decided_in_this_method": false}, "notes_on_the_results": {"notes": ["Relaxing moves H atoms by up to 1.4 Å, so the values are of a face that has rearranged, and may no longer end as it was cut.", "In HSE06 the crystal and the slab may have their open shells in different states, so its band edges are less sure.", "The remaining notes are on the crystal's structure and ground state.", "Its volume ends 7% smaller than in the measured structure from which it began. The calculation leaves out thermal and zero-point expansion.", "The lowest calculated mixture of competing phases rests on the fitted energy of Co, with which that metal's compounds are usually off by 0.1 eV for each of its atoms, and seldom by over 0.3. Alloys and other metal-rich compounds of Co are left out in r²SCAN+U+rVV10, and one of them might lower the mixture.", "The magnetic order is undecided, since the lowest states are too close to rank with confidence."]}, "run_times": {"this_property": ["The learned potential PET-OMat, first guess at the structure, which DFT may not use (57 atoms): 30 s on 4 vCPUs (Intel Xeon).", "The learned potential PET-OMat, screening and relaxations of candidate slabs, 6 runs: from 8 s (at most 96 atoms) to 17 min (at most 200 atoms, 12 faces) on 16 vCPUs, summing to 28 min.", "r²SCAN+U+rVV10 single point, 18 runs (spin-polarised): from 15 s (57 atoms, 24 k-points) to 16 min (171 atoms, 48 k-points, cell with vacuum) on 16 vCPUs, summing to 48 min.", "r²SCAN+U+rVV10 relaxation in a fixed cell, 9 runs (spin-polarised): from 55 s (57 atoms, 24 k-points, 8 steps) to 9.9 min (171 atoms, 6 k-points, cell with vacuum, 20 steps) on 16 vCPUs, summing to 30 min.", "r²SCAN+U+rVV10 single point with band energies, 4 runs (spin-polarised): from 13 s (57 atoms, 18 k-points, bands at 1 k-point) to 4.5 min (171 atoms, 6 k-points, bands at 17 k-points, cell with vacuum) on 16 vCPUs, summing to 11 min.", "HSE06 single point with band energies (57 atoms, 18 k-points, bands at 2 k-points, spin-polarised): 2.8 min on 16 vCPUs (Intel Xeon).", "HSE06 single point, 3 runs (114 atoms, 4 k-points, spin-polarised, cell with vacuum): 2.8 to 4.0 min each on 16 vCPUs (AMD EPYC), summing to 11 min.", "Together these used 35 vCPU-hours.", "These runs were for 5 cuts of its faces together."]}}